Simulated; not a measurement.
{"formula": "Cu2CdGeTe4", "space_group": "I-42m", "property": "self-trapping of a carrier as a small polaron", "of": {"carrier": "electron"}, "method": {"name": "r²SCAN+rVV10 supercell at one k-point, searched from several distortions in PBEsol, with the carrier's self-interaction avoided by taking its energy from an orbital of the distorted, neutral cell and its forces from a run with a twentieth of it", "program": "VASP 6.6.1, with our DFT code for the permittivities", "known_error": "In 34 cases in oxides and halides, of which only three were free holes, it agreed with measurement on whether a carrier traps itself."}, "notes": ["A starting distortion around a single atom was calculated for Ge and Cu, and for no other element.", "The values leave out spin–orbit coupling.", "The remaining notes are on the crystal's structure and ground state.", "r²SCAN+rVV10 puts Cu's and Ag's filled d levels too high, so such a compound's gap is typically 0.6 to 1.1 eV too narrow, and can close.", "With spin–orbit coupling a gap in r²SCAN+rVV10 is usually too narrow, so it needn't be nearer the real one than the gap without."], "structure": {"cell": {"a": 6.151, "c": 11.914}, "sites": [["Cu", "4d", 0, 0.5, 0.25], ["Cd", "2a", 0, 0, 0], ["Ge", "2b", 0, 0, 0.5], ["Te", "8i", 0.2359, 0.2359, 0.3623]], "relaxed_in": "r²SCAN+rVV10", "starting_structure": "a calculated one from the Materials Project"}, "values": {"trapping_energy_eV": 0.0}, "ground_state": {"method": "r²SCAN+rVV10", "program": "our DFT code", "energy_above_hull_meV_per_atom": 13, "magnetic_order": "none"}, "notes_on_the_results": {"notes": ["The supercell has 48 atoms, and its images lie 11.4 Å apart. In that cell, at one mean-value k-point, away from Γ, VASP relaxed two starting distortions with PBEsol, in which none bound the electron, and then the likeliest of them with r²SCAN+rVV10. In r²SCAN+rVV10, at that k-point, the undistorted cell's lowest empty orbital is 62% on Te, 25% on Ge and 8% on Cu, counting only what lies within spheres about the atoms, which would miss much of it if it is s-like.", "No self-trapped electron was found. From the likeliest starting structure it spread too far to count as localised in both functionals, even when the forces that it exerts on the atoms were artificially increased. So the trapping energy is given as 0. A large polaron, wider than the cell, isn't ruled out."]}, "run_times": {"this_property": ["Our DFT code, r²SCAN single point, 2 runs (8 atoms): 18 s (75 k-points) and 19 s (200 k-points) on 4 vCPUs (Intel Xeon).", "Our DFT code, r²SCAN single point with band energies, 4 runs (8 atoms, 5×5×5 k-mesh): from 10 s (bands at 7 k-points) to 23 s (bands at 70 k-points) on 4 vCPUs (Intel Xeon), summing to 64 s.", "Our DFT code, r²SCAN DFPT permittivity and Born charges with their ground state (8 atoms, 32 k-points): 5.6 min on 4 vCPUs (AMD EPYC 9R45).", "Our DFT code, r²SCAN DFPT Γ-point phonons with their ground state (8 atoms, 32 k-points): 66 min on 4 vCPUs (AMD EPYC 7R43)."]}}